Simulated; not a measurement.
{"formula": "La3PdSn3Ge2", "space_group": "P-62m", "property": "electric field gradients and quadrupole couplings", "method": {"name": "r²SCAN", "program": "our DFT code", "known_error": "In our tests on 74 crystals, 83 quadrupole couplings of various elements lay typically 10% from the measured ones, and within 25% four times in five, though small ones can be far off."}, "notes": ["The gradients are for atoms at rest. Vzz is the tensor's principal value of largest size. A coupling is the size of eQVzz/h, for the isotope's tabulated quadrupole moment Q (Stone, IAEA, INDC(NDS)-0833, 2021).", "Spin–orbit coupling is left out, which can move the gradients at and beside Sn. In our tests it moved some heavy elements' by next to nothing, and Bi's in Bi₂Se₃ by over half.", "The gradient at Pd is what is left of large parts that cancel. In our repeats of gradients over 0.3 × 10²¹ V/m² that passed our other checks, our DFT code's and VASP's sizes differed by over a quarter at 3 of 36 sites of Pd and 12 of 55 of Pt."], "caution": "Some of these results are doubtful; see the notes after them.", "structure": {"cell": {"a": 7.723, "c": 4.456}, "sites": [["La", "3f", 0.401, 0, 0], ["Pd", "1a", 0, 0, 0], ["Sn", "3g", 0.7599, 0, 0.5], ["Ge", "2d", "1/3", "2/3", 0.5]], "relaxed_in": "r²SCAN", "starting_structure": "a calculated one from the Alexandria database"}, "values": {"sites": {"La": {"Vzz_1e21_V_per_m2": 4.0, "asymmetry": 0.41, "Vzz_axis": "at right angles to c (towards a neighbouring Pd)", "isotope": "139La", "quadrupole_coupling_size_MHz": 19.9, "highest_NQR_line_MHz": 4.2}, "Pd": {"Vzz_1e21_V_per_m2": -2.51, "asymmetry": 0.0, "isotope": "105Pd", "quadrupole_coupling_size_MHz": 40.1, "highest_NQR_line_MHz": 12.0}, "Sn": {"Vzz_1e21_V_per_m2": -12.6, "asymmetry": 0.73}, "Ge": {"Vzz_1e21_V_per_m2": -15.0, "asymmetry": 0.0, "isotope": "73Ge", "quadrupole_coupling_size_MHz": 71.0, "highest_NQR_line_MHz": 11.8}}}, "ground_state": {"method": "r²SCAN", "program": "our DFT code", "energy_above_hull_meV_per_atom": 82, "magnetic_order": "none"}, "notes_on_the_results": {"notes": ["At Pd, Sn and Ge, a coarser mesh of k-points may change the gradient by up to a quarter, or by 0.04 × 10²¹ V/m² where it is small."]}, "run_times": {"this_property": ["Our DFT code, r²SCAN single point with electric field gradients (9 atoms, 2,178 k-points): 30 s on 16 vCPUs (AMD EPYC).", "Our DFT code, r²SCAN single point with electric field gradients (9 atoms, 1,134 k-points): 50 s on 4 vCPUs (AMD EPYC).", "Together these used 11 vCPU-minutes."]}}